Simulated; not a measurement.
{"formula": "Ti2RhPd5", "space_group": "Pbam", "property": "plasma frequency and Fermi velocity", "method": {"name": "r²SCAN", "program": "The DFT code and BoltzTraP2 26.3.1", "known_error": "In our tests on 28 metals, its plasma frequencies missed the measured ones by 13% in the median and were mostly too high, most of all in the magnets Fe and FeSn, at 1.7 and 2.6 times the measured."}, "notes": ["BoltzTraP2 interpolated the bands from 7344 irreducible k-points. The sums over the Fermi surface are at 300 K, without spin–orbit coupling. The plasma frequency is Drude's, unscreened. All electrons are taken to have one mean free path λ, which isn't calculated. Correlations that make electrons heavier are left out."], "values": {"plasma_frequency_eV": 3.34, "rms_fermi_velocity_1e5_m_per_s": 3.68, "resistivity_times_mean_free_path_1e-16_ohm_m2": 19.0, "lowest_plasma_frequency_eV": 3.15, "highest_plasma_frequency_eV": 3.51, "resistivity_times_mean_free_path_along_best_axis_1e-16_ohm_m2": 17.7, "resistivity_times_mean_free_path_along_worst_axis_1e-16_ohm_m2": 21.2}, "structure": {"cell": {"a": 5.514, "b": 11.024, "c": 3.848}, "sites": [["Ti", "4g", 0.2344, 0.1194, 0], ["Rh", "2b", 0, 0, 0.5], ["Pd", "2d", 0, 0.5, 0.5], ["Pd", "4g", 0.2464, 0.3745, 0], ["Pd", "4h", 0.0087, 0.7494, 0.5]], "relaxed_in": "r²SCAN", "starting_structure": "a calculated one from the Alexandria database"}, "ground_state": {"method": "r²SCAN", "program": "dft", "energy_above_hull_meV_per_atom": 5, "magnetic_order": "none"}, "notes_on_the_results": {"notes": ["The plasma frequency is 3.51 eV along a, 3.34 along c and 3.15 along b, with a root mean square of 3.34. On their own k-mesh, these sums have 0.46 states per eV and atom at the Fermi level.", "The resistivity times λ is 17.7 × 10⁻¹⁶ Ω m² along a, 18.3 along c and 21.2 along b, with a harmonic mean of 19.0."]}, "run_times": {"this_property": ["r²SCAN single point with band energies, 27 runs (16 atoms, 180 k-points): from 17 s (bands at 64 k-points) to 65 s (bands at 320 k-points) on 16 vCPUs, summing to 18 min.", "BoltzTraP2, band interpolation and Boltzmann transport, 5 runs (16 atoms): from 4 s (8 bands, 64 irreducible k-points) to 53 s (9 bands, 2,699 irreducible k-points) on 4 vCPUs (AMD EPYC), summing to 77 s.", "BoltzTraP2, band interpolation and Boltzmann transport (16 atoms, 9 bands, 7,344 irreducible k-points): 2.9 min on 32 vCPUs (Intel Xeon).", "Together these used 6.4 vCPU-hours."]}}